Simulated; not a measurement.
{"formula": "Sr2CdZnO2S2", "space_group": "P3m1", "property": "lattice thermal conductivity", "of": {"temperature_K": 300}, "method": {"name": "the phonons' Boltzmann equation with three-phonon, four-phonon and isotope scattering, and wave-like tunnelling between branches, on forces from r²SCAN", "program": "The DFT code, phono3py 4.13 and FourPhonon 1.3, with our own scripts for the force constants", "known_error": "In our test of r²SCAN near 300 K on 44 crystals that are bonded in three dimensions, it lay typically 13% above single crystals' measured values and 50% above polycrystals', and one in ten was off by a factor of 2."}, "notes": ["Cd and Zn are ordered here on sites with like surroundings, over which a real sample may mix them at random. The conductivity is the ordered model's. Scattering by disorder is left out, so the disordered alloy's may be several times lower, above all where it mixes unlike masses.", "The conductivity is a mean over directions, for the perfect lattice as it is at 0 K, whether or not that survives to this temperature.", "The force constants were fitted to the forces in 170 randomly displaced supercells, with Born charges found by perturbation theory with r²SCAN.", "The strongest bonds set the cubic forces' share, which says little of a loosely held atom.", "The carriers' medians are weighted by the heat that each mode carries, and that of the free path needn't be the product of the other two. These medians follow whichever modes still carry the heat, so more scattering can raise them.", "Branches are counted from the lowest at each wavevector.", "The phonons' mesh has 1,445 wavevectors, and a listed mode's share of the heat is that of all its equivalent wavevectors together. The modes nearest Γ also stand for the longer waves that the mesh misses, so their shares, and those of the lowest frequencies, depend on the mesh.", "Tunnelling between branches is in the conductivity, and is left out of the shares of the heat and of the medians.", "An element's sites are numbered in the order in which the structure lists them.", "Wavevectors q are in the reciprocal axes of the conventional cell.", "The remaining notes are on the crystal's structure and ground state.", "The gap in r²SCAN is typically 20 to 30% too narrow, by our tests."], "values": {"conductivity_W_per_m_K": 4.2, "conductivity_by_axis_W_per_m_K": {"a": 4.7, "b": 4.7, "c": 3.1}, "isotopically_pure_conductivity_W_per_m_K": 4.2, "conductivity_in_100_nm_grains_W_per_m_K": 2.8, "conductivity_by_axis_within_one_100_nm_grain_W_per_m_K": {"a": 3.4, "b": 3.4, "c": 1.6}, "frequency_below_which_heat_is_carried_in_100_nm_grains_cm-1": {"50%": 73, "90%": 179}, "percent_of_heat_by_the_lowest_three_branches_in_100_nm_grains": 42, "lattice_thermal_diffusivity_mm2_per_s": 2.3, "isochoric_heat_capacity_MJ_per_m3_K": 1.82, "heat_carriers": {"median_free_path_nm": 24, "median_speed_km_per_s": 2.2, "median_lifetime_ps": 11, "percent_of_heat_capacity_that_carries_half_the_heat": 1.5}, "frequency_below_which_heat_is_carried_cm-1": {"50%": 51, "90%": 158}, "percent_of_heat_by_frequency_cm-1": {"0 to 25": 16, "25 to 50": 33, "50 to 75": 16, "75 to 100": 11, "100 to 125": 10, "125 to 150": 3, "150 to 175": 3, "175 to 200": 1, "200 to 225": 0, "225 to 250": 1, "over 250": 5}, "percent_of_heat_by_branch": {"1": 21, "2": 17, "3": 19, "4": 4, "5": 7, "6": 6, "7 to 24": 26}, "modes_that_carry_the_most_heat": [{"branch": 3, "at": "q = (1/17, 0, 0)", "equivalent_wavevectors": 6, "frequency_cm-1": 28, "speed_km_per_s": 4.8, "lifetime_ps": 53, "percent_of_heat": 5.5}, {"branch": 1, "at": "q = (1/17, 0, 0)", "equivalent_wavevectors": 6, "frequency_cm-1": 14, "speed_km_per_s": 2.4, "lifetime_ps": 140, "percent_of_heat": 3.8}, {"branch": 1, "at": "q = (1/17, 0, 1/5)", "equivalent_wavevectors": 6, "frequency_cm-1": 19, "speed_km_per_s": 2.5, "lifetime_ps": 120, "percent_of_heat": 3.1}, {"branch": 3, "at": "q = (0, 0, 1/5)", "equivalent_wavevectors": 2, "frequency_cm-1": 25, "speed_km_per_s": 4.5, "lifetime_ps": 89, "percent_of_heat": 3.0}, {"branch": 2, "at": "q = (1/17, 0, 0)", "equivalent_wavevectors": 6, "frequency_cm-1": 15, "speed_km_per_s": 2.7, "lifetime_ps": 63, "percent_of_heat": 2.1}, {"branch": 3, "at": "q = (1/17, 0, 1/5)", "equivalent_wavevectors": 6, "frequency_cm-1": 38, "speed_km_per_s": 4.6, "lifetime_ps": 24, "percent_of_heat": 2.1}, {"branch": 1, "at": "q = (0, 1/17, 1/5)", "equivalent_wavevectors": 6, "frequency_cm-1": 18, "speed_km_per_s": 2.4, "lifetime_ps": 90, "percent_of_heat": 2.0}, {"branch": 3, "at": "q = (0, 1/17, 1/5)", "equivalent_wavevectors": 6, "frequency_cm-1": 38, "speed_km_per_s": 4.6, "lifetime_ps": 21, "percent_of_heat": 1.8}], "heat_capacity_weighted_anharmonic_linewidth_percent_of_frequency": 2.4, "cubic_forces_at_classical_thermal_displacements_percent_of_harmonic": 22, "four_phonon_percent_of_heat_carrying_phonons_scattering": 9, "tunnelling_percent_of_conductivity": 2}, "structure": {"cell": {"a": 3.968, "c": 11.96}, "sites": [["Sr", "1a", 0, 0, 0], ["Sr", "1b", "1/3", "2/3", 0.478], ["Cd", "1c", "2/3", "1/3", 0.7212], ["Zn", "1c", "2/3", "1/3", 0.2207], ["O", "1c", "2/3", "1/3", 0.0636], ["O", "1c", "2/3", "1/3", 0.5436], ["S", "1a", 0, 0, 0.2904], ["S", "1b", "1/3", "2/3", 0.815]], "relaxed_in": "r²SCAN", "starting_structure": "a calculated one from the Open Quantum Materials Database"}, "ground_state": {"method": "r²SCAN", "program": "dft", "energy_above_hull_meV_per_atom": 4, "magnetic_order": "none"}, "notes_on_the_results": {"notes": ["The conductivity would be 10% higher without four-phonon scattering, and 2% lower in the relaxation-time approximation.", "Our own correction for the longest sound waves, which phono3py's mesh samples poorly, gives 11% of the conductivity.", "The grains' walls are taken to scatter every phonon. The conductivity in grains includes 0.10 W/(m K) of tunnelling, which was calculated again with the walls' scattering added to the modes' widths. The values by axis within one grain include tunnelling.", "By the fitted force constants, the lowest optical mode at Γ is 58 cm⁻¹, moving the atoms mostly perpendicular to c, with 55% of its kinetic energy on Cd, 20% on Zn and 15% on S; and the lowest mode of the waves that double the cell, at A, is 33 cm⁻¹, moving the atoms mostly perpendicular to c, with 33% of its kinetic energy on Cd, 31% on Sr (31% on Sr1), 15% on Zn and 14% on S. Under 40 cm⁻¹ the fit can be off by tens of cm⁻¹, and can hide a weak instability. A mode can be low because its atoms are heavy, so these shares needn't show which atom is held most loosely.", "A separate calculation of its harmonic spectrum, by frozen waves, found no imaginary mode at its own wavevectors."]}, "run_times": {"this_property": ["Drawing of randomly displaced supercells: 1 s on 4 vCPUs (Intel Xeon).", "r²SCAN single point, 172 runs: from 4 s (24 atoms, 4 k-points) to 26 s (24 atoms, 18 k-points) on 4 vCPUs, summing to 36 min.", "r²SCAN single point, 2 runs (40 atoms, 10 k-points): 11 to 12 s each on 16 vCPUs (Intel Xeon).", "r²SCAN DFPT permittivity and Born charges with their ground state (8 atoms, 144 k-points, further k-points of its own for the field's response): 11 s on 16 vCPUs (AMD EPYC).", "phono3py and FourPhonon, phonon Boltzmann transport with three-phonon scattering and randomly sampled four-phonon processes, after a fit of force constants to given forces (8 atoms, 1,445 three-phonon q-points): 6.0 min on 16 vCPUs (Intel Xeon).", "Together these used 4.1 vCPU-hours."]}}